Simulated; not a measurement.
{"formula": "Tl6CoCl8", "space_group": "R-3m", "property": "relaxed structure and formation energy", "method": {"name": "r²SCAN+U+rVV10 (U = 2.3 eV on Co)", "program": "our DFT code", "known_error": "On oxides and halides with a U in our tests, it missed measured formation enthalpies by 0.03 eV per atom and volumes by 2% on average. Its competing phases and elements may have used any of our builds. Put on one zero, their energies agreed within 0.13 meV per atom in nine of ten, but about one magnetic run in fifty ended in another state."}, "notes": ["A learned potential took the relaxation's first steps, and DFT finished it. No distortion of lower symmetry was looked for, except any that an order of spins or orbitals brings, so the crystal may be unstable against one.", "The values with spin–orbit coupling rest on a further run, with no atom moved and the spins started along c. All the others leave it out. In our tests on six compounds, our DFT code and VASP differed by 0.01 eV per atom on average in the coupling's effect on the formation energy.", "The hull is built from a list of measured and predicted phases of these elements, in the same method. Most of those were relaxed by a learned potential and then loosely by DFT, which in a few left the potential's cell as it was.", "The energies of the metals with a U, and of O₂, F₂ and Cl₂, each have a shift that is fitted to measured formation enthalpies.", "A label such as Tl1 counts that element's sites, in the structure's order.", "The formation energy is relative to hcp Tl, Co's fitted energy and Cl₂'s fitted energy.", "Our list of phases has no other structure of this formula, so none was compared.", "In our tests on five chlorides and bromides, the gap in r²SCAN with a U was up to 1.5 eV too narrow.", "With spin–orbit coupling a gap in r²SCAN+U+rVV10 is usually too narrow, so it needn't be nearer the real one than the gap without.", "r²SCAN+U+rVV10 can choose the wrong magnetic order, or give one to a crystal that really has none.", "With a U, an order of the d orbitals can distort a crystal far more than it really does."], "caution": "Some of these results are doubtful; see the notes after them.", "values": {"formation_energy_eV_per_atom": -1.079, "energy_above_hull_meV_per_atom": 66, "band_gap_eV": 2.55, "gap_is_direct": false, "least_direct_gap_eV": 2.65, "density_g_per_cm3": 5.32, "volume_Å3_per_atom": 32.63, "magnetic_order": "ferromagnetic", "kind_of_order_is_decided_in_this_method": false, "net_moment_μB_per_formula_unit": 3.0, "formation_energy_with_spin_orbit_eV_per_atom": -1.007, "band_gap_with_spin_orbit_eV": 2.45, "dimensions_of_bonding": 3, "is_polar": false, "nearest_neighbours_Å": {"Co–Cl": 2.5, "Tl–Cl": 3.13}, "neighbours": {"Tl1": "6 Cl (2 at 3.13 and 4 at 3.19 Å) [TlCl₆ octahedron, angles 68 to 112°]", "Tl2": "6 Cl (2 at 3.13 and 4 at 3.19 Å) [TlCl₆ octahedron, angles 67 to 113°]", "Co": "6 Cl at 2.50 Å [CoCl₆ octahedron]", "Cl1": "6 Tl at 3.13 Å", "Cl2": "1 Co at 2.50 Å and 4 Tl at 3.19 Å"}, "lowest_mixture_of_other_formulas": [{"formula": "TlCl", "space_group": "Pm-3m", "share_of_atoms": 0.667, "formation_energy_eV_per_atom": -1.158, "structure_is_from": "the Materials Project"}, {"formula": "TlCoCl3", "space_group": "Pnma", "share_of_atoms": 0.333, "formation_energy_eV_per_atom": -1.117, "structure_is_by_analogy": true}], "energy_above_that_mixture_meV_per_atom": 66}, "structure": {"cell": {"a": 8.868, "c": 21.561}, "sites": [["Tl", "9d", 0.5, 0, 0.5], ["Tl", "9e", 0.5, 0, 0], ["Co", "3a", 0, 0, 0], ["Cl", "6c", 0, 0, 0.25], ["Cl", "18h", 0.1333, 0.8667, 0.0664]], "relaxed_in": "r²SCAN+U+rVV10 (U = 2.3 eV on Co)", "before_relaxation": {"source": "a calculated one, made by putting other elements into a structure from the Materials Project or the Crystallography Open Database and relaxing it with the learned potential PET-OMat", "space_group": "Fm-3m", "cell": {"a": 12.749}, "sites": [["Tl", "24d", 0, 0.25, 0.25], ["Co", "4a", 0, 0, 0], ["Cl", "8c", 0.25, 0.25, 0.25], ["Cl", "24e", 0.1964, 0, 0]]}}, "notes_on_the_results": {"notes": ["Another state ties with parallel spins, which are shown by convention.", "The crystal's structure is within 0.1 Å of space group Fm-3m.", "The crystal's relaxation began in space group Fm-3m with 15 atoms in the primitive cell, and didn't keep that symmetry.", "Through its 6 Cl, each Tl shares edges with 8 Tl and 2 Co, and corners with 6 Tl (Tl–Cl–Tl 157 to 180°). Through its 6 Cl, Co shares edges with 12 Tl.", "The magnetic order is undecided, since the lowest states are too close to rank with confidence. The spins lie 8.8 Å or more apart and hardly couple, so they would be paramagnetic at all but the lowest temperatures.", "The gap depends on the order: in r²SCAN+U+rVV10 and on the same k-points, another state, with opposed spins and no net moment, has a gap that is 0.05 eV wider.", "Occupations of the d shells' natural orbitals, out of 1 for each spin, with U = 2.3 eV on Co: Co, majority 1.00 × 5 and minority 1.00 × 2, 0.12 × 2, 0.04.", "The electrons with a U may settle in several states, and this is the lowest that a search found in this cell. The orbitals with a U have less symmetry than the starting structure, and the atoms were free to follow.", "The band gap is indirect, from Γ to the zone-boundary point k = (0, 0, 1.5). Both edges of the gap belong to the minority spin. The least direct gap within one spin lies at Γ. Here k is in the reciprocal axes of the conventional cell."]}, "run_times": {"relaxation_and_ground_state": ["The learned potential PET-OMat, first guess at the structure, which DFT may not use (15 atoms): 10 s on 4 vCPUs (Intel Xeon).", "Our DFT code, r²SCAN+U+rVV10 single point, 3 runs (15 atoms, 3×3×3 k-mesh, spin-polarised): 73 s to 1.8 min each on 4 vCPUs (Intel Xeon), summing to 4.3 min.", "Our DFT code, r²SCAN+U+rVV10 search for the lowest filling of the orbitals, 3 runs (15 atoms, spin-polarised, light settings): from 57 s (9 k-points) to 3.9 min (2×2×2 k-mesh) on 4 vCPUs (Intel Xeon), summing to 6.3 min.", "Our DFT code, r²SCAN+U+rVV10 single point, 9 runs (15 atoms): from 8 s (16 k-points, light settings) to 30 s (3×3×3 k-mesh, spin-polarised) on 4 vCPUs (Intel Xeon), summing to 3.1 min.", "Our DFT code, r²SCAN+U+rVV10 single point, 3 runs (30 atoms, spin-polarised, light settings): from 12 s (8 k-points) to 16 s (16 k-points) on 16 vCPUs (Intel Xeon), summing to 41 s.", "Our DFT code, r²SCAN+U+rVV10 relaxation, 5 runs (spin-polarised): from 7 s (15 atoms, 3×3×3 k-mesh, 5 steps) to 48 s (30 atoms, 54 k-points, 2 steps) on 16 vCPUs, summing to 1.7 min.", "Our DFT code, r²SCAN+U+rVV10 single point with band energies, 3 runs (15 atoms, spin-polarised): from 9 s (16 k-points, bands at 11 k-points) to 24 s (108 k-points, bands at 36 k-points) on 16 vCPUs, summing to 46 s.", "Our DFT code, r²SCAN+U+rVV10+SOC single point with band energies, 2 runs (15 atoms, 16 k-points): 18 s (with a search for the band edges over many further k-points) and 31 s (bands at 11 k-points) on 16 vCPUs (Intel Xeon).", "Together these used 2.0 vCPU-hours."]}}